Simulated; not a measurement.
{"formula": "Sr6Bi3O2", "space_group": "I4/mmm", "property": "electric field gradients and quadrupole couplings", "method": {"name": "r²SCAN+rVV10", "program": "dft", "known_error": "In our tests on 74 crystals, 83 quadrupole couplings of various elements lay typically 10% from the measured ones, and within 25% four times in five, though small ones can be far off."}, "notes": ["Spin–orbit coupling is left out, which can move the gradients at and beside Bi. In our tests it moved some heavy elements' by next to nothing, and Bi's in Bi₂Se₃ by over half."], "caution": "Some of these results are doubtful; see the notes after them.", "values": {"sites": null}, "structure": {"cell": {"a": 5.002, "c": 26.972}, "sites": [["Sr", "4e", 0, 0, 0.3065], ["Sr", "8g", 0, 0.5, 0.0858], ["Bi", "2a", 0, 0, 0], ["Bi", "4e", 0, 0, 0.1779], ["O", "4e", 0, 0, 0.3964]], "relaxed_in": "r²SCAN+rVV10", "starting_structure": "a calculated one from the Alexandria database"}, "ground_state": {"method": "r²SCAN+rVV10", "program": "dft", "energy_above_hull_meV_per_atom": 71, "magnetic_order": "none"}, "notes_on_the_results": {"notes": ["The gradients are for atoms at rest. Vzz is the tensor's principal value of largest size, in 10²¹ V/m², and η its asymmetry. C_Q is the size of eQVzz/h, for ²⁰⁹Bi, which has spin 9/2 and Q = −422 mb (arXiv:2503.19488). A site's number counts its element's sites in the structure's order. None is given as a value, since a gradient at Bi didn't settle.", "The gradient at Bi1 didn't settle, since its Vzz of about +0.07 changes by 0.13 on a coarser mesh of k-points.", "At Bi2, Vzz = −8.43 along c (towards a neighbouring Sr) and η = 0, so ²⁰⁹Bi has C_Q = 86.0 MHz and its highest NQR line at 14.3 MHz.", "By Löwdin's projections, Bi2's p orbital along the axis of Vzz holds 1.32 electrons, and the two across it 1.27 each on average. These counts move charge from anions to cations, so they compare only between sites with like neighbours, and to about 0.03 electron. In our tests an imbalance of under 0.2 electron followed the gradient poorly.", "Vzz at other sites: Sr1 −8.58, Sr2 −8.91, O −0.45.", "At another element's site that isn't called unsure, a coarser mesh of k-points may change the gradient by up to a quarter, or by 0.04 × 10²¹ V/m² where it is small.", "The remaining notes are on the crystal's structure and ground state.", "Spin–orbit coupling takes the ground state's density of states at the Fermi level from 0.47 to 0.33 per eV per atom."]}, "run_times": {"this_property": ["r²SCAN+rVV10 single point with electric field gradients (11 atoms, 675 k-points, 800 eV cutoff): 40 s on 16 vCPUs (AMD EPYC).", "r²SCAN+rVV10 single point with electric field gradients (11 atoms, 256 k-points, 800 eV cutoff): 64 s on 4 vCPUs (AMD EPYC).", "r²SCAN+rVV10 single point (11 atoms, 256 k-points): 33 s on 4 vCPUs (AMD EPYC).", "Together these used 17 vCPU-minutes."]}}